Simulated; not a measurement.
{"material": "GaSe on GeH", "family": "stacked monolayers of unlike semiconductors", "design": {"first": "GeH", "second": "GaSe"}, "what": "The band offsets of one monolayer on another. The barrier for an electron is the second sheet's conduction edge less the first's, and for a hole the first's valence edge less the second's. Where a sheet's two faces are of different elements, the one named last faces the other sheet. A polar sheet's free structure may be given either way up. No sheet's stability was tested. Structures are Cartesian, in Å.", "method": "Each free sheet is relaxed in r²SCAN+rVV10 within its structure type, after a rough relaxation in PBEsol. Its band edges against the vacuum are HSE06's, with r²SCAN's shift by spin–orbit coupling. A slightly strained common cell, relaxed in r²SCAN+rVV10, adds the dipole that joining makes. It stands for a twisted or incommensurate stack, on which the spacing and binding depend. The sheets' mixing of states and screening of each other are left out, as are excitons, and an alloy is one ordered cell. All is in VASP, without spin polarisation.", "check_against_measurements": {"summary": "No barrier for electrons was scored against a measurement in this family. Five between dichalcogenides of Mo, W or Pt were missed by 0.07 eV on average (Baranowski 2017, Li 2021, Catanzaro 2023, Zhao 2024, Zhang 2025). The one that was found for another sheet, from MoS₂ into BN, is converted from two measurements for holes that disagree (Xing 2020, Huberich 2026), and the calculation is 1.3 eV under their mean. The barrier for holes failed its check, mostly through doubtful measurements that it missed by up to 2.8 eV, as from WSe₂ into SnS₂ (Zribi 2019). It was 0.4 to 0.5 eV too small into BN from three dichalcogenides (Ulstrup 2019, Sushko 2020, Magorrian 2022), and 0.4 too large from MoSe₂ into PbI₂ (Xiao 2020). From WS₂ into GaS it is 0.97 eV, against 0.58 for stoichiometric GaS and 0.92 for a sulphur-poor film (Lu 2021). The least change below is a guess from those misses. No binding energy was checked.", "properties": {"barrier for electrons": {"bar": "unchecked", "least_change_taken_as_resolved": "0.6 eV"}}, "failed": {"barrier for holes": "an error in a change of 1.12 eV, against a bar of 0.35 and 1.07 for predicting no change, mostly through three doubtful measurements among nine"}}, "caution": "Some of these results are doubtful; see the notes after them.", "first": {"name": "GeH", "formula": "GeH", "structure_type": "a honeycomb capped on both sides", "edges_against_the_facing_vacuum_eV": {"r2SCAN": {"valence": -5.007, "conduction": -3.434}, "HSE06": {"valence": -5.224, "conduction": -3.176}, "HSE06_with_spin_orbit_shift": {"valence": -5.13, "conduction": -3.178}}, "edges_in_this_cell's_zone": ["Γ", "Γ"], "gap_eV": 1.952, "least_direct_gap_eV": 1.952, "vacuum_rise_from_far_to_facing_side_eV": -0.0, "before_relaxing": {"symbols": ["H", "Ge", "Ge", "H"], "cell": [[4.008, 0.0, 0.0], [-2.004, 3.47103, 0.0], [0.0, 0.0, 17.656641]], "positions": [[0.0, 0.0, 7.0], [0.0, 0.0, 8.51], [-0.0, 2.31402, 9.146641], [-0.0, 2.31402, 10.656641]]}, "relaxed": {"symbols": ["H", "Ge", "Ge", "H"], "cell": [[3.999243, 0.0, 0.0], [-1.999622, 3.463446, 0.0], [0.0, 0.0, 17.814581]], "positions": [[0.0, 0.0, 7.0], [0.0, 0.0, 8.537005], [0.0, 2.308964, 9.277576], [0.0, 2.308964, 10.814581]]}}, "second": {"name": "GaSe", "formula": "GaSe", "structure_type": "like GaSe, with pairs of bonded cations", "edges_against_the_facing_vacuum_eV": {"r2SCAN": {"valence": -6.069, "conduction": -3.491}, "HSE06": {"valence": -6.356, "conduction": -3.353}, "HSE06_with_spin_orbit_shift": {"valence": -6.333, "conduction": -3.35}}, "edges_in_this_cell's_zone": ["0.28 Å⁻¹ from Γ", "Γ"], "gap_eV": 2.983, "least_direct_gap_eV": 3.05, "vacuum_rise_from_far_to_facing_side_eV": 0.0, "before_relaxing": {"symbols": ["Se", "Ga", "Ga", "Se"], "cell": [[3.7268, 0.0, 0.0], [-1.8634, 3.227503, 0.0], [0.0, 0.0, 18.655148]], "positions": [[0.0, 2.151669, 7.0], [0.0, 0.0, 8.107574], [0.0, 0.0, 10.547574], [0.0, 2.151669, 11.655148]]}, "relaxed": {"symbols": ["Se", "Ga", "Ga", "Se"], "cell": [[3.751026, 0.0, 0.0], [-1.875513, 3.248484, 0.0], [0.0, 0.0, 18.760122]], "positions": [[-0.0, 2.165656, 7.0], [-0.0, 0.0, 8.164081], [-0.0, 0.0, 10.596041], [-0.0, 2.165656, 11.760122]]}}, "alignment": "type II, with electrons in GaSe and holes in GeH, 1.76 eV apart", "barriers_from_first_into_second_eV": {"electron": -0.19, "hole": 1.221}, "stack": {"principal_strains": [[-0.0118, -0.0118], [0.0122, 0.0122]], "spacing_A": 2.769, "rigid_binding_meV_per_A2": 8.19, "rise_of_second_sheet_by_the_dipole_eV": -0.018, "before_relaxing": {"symbols": ["H", "Ge", "Ge", "H", "H", "Ge", "Ge", "H", "H", "Ge", "Ge", "H", "H", "Ge", "Ge", "H", "H", "Ge", "Ge", "H", "H", "Ge", "Ge", "H", "H", "Ge", "Ge", "H", "H", "Ge", "Ge", "H", "H", "Ge", "Ge", "H", "H", "Ge", "Ge", "H", "H", "Ge", "Ge", "H", "H", "Ge", "Ge", "H", "Se", "Ga", "Ga", "Se", "Se", "Ga", "Ga", "Se", "Se", "Ga", "Ga", "Se", "Se", "Ga", "Ga", "Se", "Se", "Ga", "Ga", "Se", "Se", "Ga", "Ga", "Se", "Se", "Ga", "Ga", "Se", "Se", "Ga", "Ga", "Se", "Se", "Ga", "Ga", "Se", "Se", "Ga", "Ga", "Se", "Se", "Ga", "Ga", "Se", "Se", "Ga", "Ga", "Se", "Se", "Ga", "Ga", "Se"], "cell": [[13.69014, 0.0, 0.0], [-6.845069, 11.85601, 0.0], [0.0, 0.0, 25.292703]], "positions": [[-3.422534, 9.880008, 7.0], [-3.422534, 9.880008, 8.537005], [-1.140844, 9.880008, 9.277576], [-1.140844, 9.880008, 10.814581], [-3.422535, 5.928005, 7.0], [-3.422535, 5.928005, 8.537005], [-1.140845, 5.928004, 9.277576], [-1.140845, 5.928004, 10.814581], [1e-06, 7.904006, 7.0], [1e-06, 7.904006, 8.537005], [2.281691, 7.904006, 9.277576], [2.281691, 7.904006, 10.814581], [3.422536, 9.880008, 7.0], [3.422536, 9.880008, 8.537005], [5.704226, 9.880008, 9.277576], [5.704226, 9.880008, 10.814581], [0.0, 3.952003, 7.0], [0.0, 3.952003, 8.537005], [2.28169, 3.952003, 9.277576], [2.28169, 3.952003, 10.814581], [3.422536, 5.928005, 7.0], [3.422536, 5.928005, 8.537005], [5.704226, 5.928004, 9.277576], [5.704226, 5.928004, 10.814581], [6.845071, 7.904006, 7.0], [6.845071, 7.904006, 8.537005], [-4.563379, 7.904006, 9.277576], [-4.563379, 7.904006, 10.814581], [0.0, 0.0, 7.0], [0.0, 0.0, 8.537005], [2.28169, -0.0, 9.277576], [2.28169, -0.0, 10.814581], [3.422535, 1.976002, 7.0], [3.422535, 1.976002, 8.537005], [5.704225, 1.976001, 9.277576], [5.704225, 1.976001, 10.814581], [6.84507, 3.952003, 7.0], [6.84507, 3.952003, 8.537005], [9.126761, 3.952003, 9.277576], [9.126761, 3.952003, 10.814581], [6.84507, -0.0, 7.0], [6.84507, -0.0, 8.537005], [9.12676, -0.0, 9.277576], [9.12676, -0.0, 10.814581], [10.267605, 1.976002, 7.0], [10.267605, 1.976002, 8.537005], [-1.140845, 1.976001, 9.277576], [-1.140845, 1.976001, 10.814581], [7.681615, 6.250005, 18.292703], [8.208159, 8.378007, 17.128622], [8.208159, 8.378007, 14.696662], [7.681615, 6.250005, 13.532581], [8.734702, 2.602002, 18.292703], [9.261246, 4.730004, 17.128622], [9.261246, 4.730004, 14.696662], [8.734702, 2.602002, 13.532581], [2.94272, 10.810009, 18.292703], [10.314333, 1.082001, 17.128622], [10.314333, 1.082001, 14.696662], [2.94272, 10.810009, 13.532581], [3.995808, 7.162006, 18.292703], [4.522352, 9.290007, 17.128622], [4.522352, 9.290007, 14.696662], [3.995808, 7.162006, 13.532581], [5.048895, 3.514003, 18.292703], [5.575439, 5.642004, 17.128622], [5.575439, 5.642004, 14.696662], [5.048895, 3.514003, 13.532581], [-0.743087, 11.722009, 18.292703], [6.628526, 1.994001, 17.128622], [6.628526, 1.994001, 14.696662], [-0.743087, 11.722009, 13.532581], [0.310001, 8.074006, 18.292703], [0.836545, 10.202008, 17.128622], [0.836545, 10.202008, 14.696662], [0.310001, 8.074006, 13.532581], [1.363088, 4.426003, 18.292703], [1.889632, 6.554005, 17.128622], [1.889632, 6.554005, 14.696662], [1.363088, 4.426003, 13.532581], [2.416175, 0.778, 18.292703], [2.94272, 2.906002, 17.128622], [2.94272, 2.906002, 14.696662], [2.416175, 0.778, 13.532581], [-3.375806, 8.986007, 18.292703], [-2.849262, 11.114009, 17.128622], [-2.849262, 11.114009, 14.696662], [-3.375806, 8.986007, 13.532581], [-2.322719, 5.338004, 18.292703], [-1.796175, 7.466006, 17.128622], [-1.796175, 7.466006, 14.696662], [-2.322719, 5.338004, 13.532581], [12.420509, 1.690001, 18.292703], [-0.743087, 3.818003, 17.128622], [-0.743087, 3.818003, 14.696662], [12.420509, 1.690001, 13.532581], [6.628527, 9.898008, 18.292703], [0.31, 0.17, 17.128622], [0.31, 0.17, 14.696662], [6.628527, 9.898008, 13.532581]]}, "relaxed": {"symbols": ["H", "Ge", "Ge", "H", "H", "Ge", "Ge", "H", "H", "Ge", "Ge", "H", "H", "Ge", "Ge", "H", "H", "Ge", "Ge", "H", "H", "Ge", "Ge", "H", "H", "Ge", "Ge", "H", "H", "Ge", "Ge", "H", "H", "Ge", "Ge", "H", "H", "Ge", "Ge", "H", "H", "Ge", "Ge", "H", "H", "Ge", "Ge", "H", "Se", "Ga", "Ga", "Se", "Se", "Ga", "Ga", "Se", "Se", "Ga", "Ga", "Se", "Se", "Ga", "Ga", "Se", "Se", "Ga", "Ga", "Se", "Se", "Ga", "Ga", "Se", "Se", "Ga", "Ga", "Se", "Se", "Ga", "Ga", "Se", "Se", "Ga", "Ga", "Se", "Se", "Ga", "Ga", "Se", "Se", "Ga", "Ga", "Se", "Se", "Ga", "Ga", "Se", "Se", "Ga", "Ga", "Se"], "cell": [[13.69014, 0.0, 0.0], [-6.845069, 11.85601, 0.0], [0.0, 0.0, 25.327418]], "positions": [[-3.421617, 9.878347, 7.001426], [-3.422614, 9.879121, 8.537824], [-1.141182, 9.879313, 9.296455], [-1.141221, 9.878576, 10.833789], [10.268253, 5.928725, 7.002109], [10.268468, 5.92849, 8.538773], [-1.138683, 5.928603, 9.294217], [-1.136655, 5.930103, 10.830337], [0.000318, 7.904756, 7.001871], [0.000275, 7.90429, 8.538429], [2.281456, 7.904503, 9.296107], [2.281157, 7.904774, 10.833125], [3.420622, 9.880112, 7.001447], [3.421417, 9.88082, 8.537876], [5.70157, 9.880557, 9.291332], [5.69828, 9.8799, 10.825875], [0.00108, 3.953633, 7.00056], [0.001197, 3.95238, 8.53659], [2.283554, 3.95047, 9.292276], [2.286549, 3.949304, 10.827374], [3.42276, 5.928774, 7.002309], [3.42253, 5.927898, 8.539161], [5.703825, 5.927797, 9.296951], [5.703587, 5.927241, 10.83403], [6.844842, 7.903331, 7.002281], [6.844365, 7.904203, 8.5391], [9.125952, 7.903496, 9.29556], [9.12484, 7.902623, 10.832282], [-0.000268, -0.000902, 7.0], [-0.000558, -0.000261, 8.535706], [2.280779, -0.002632, 9.289801], [2.280761, -0.005647, 10.82434], [3.423615, 1.975137, 7.001324], [3.422645, 1.974799, 8.537779], [5.704408, 1.974872, 9.29591], [5.705409, 1.974063, 10.832655], [6.844942, 3.951959, 7.002951], [6.8452, 3.951916, 8.540134], [9.127726, 3.95366, 9.294843], [9.128008, 3.956199, 10.831185], [6.844354, -0.000693, 7.001968], [6.844719, -0.000246, 8.53858], [9.125682, 0.001993, 9.293632], [9.123986, 0.004025, 10.829508], [10.266243, 1.976712, 7.000979], [10.267672, 1.97683, 8.537283], [12.550121, 1.977126, 9.286025], [12.550546, 1.978805, 10.820167], [7.68248, 6.250541, 18.324013], [8.208732, 8.378071, 17.181456], [8.210899, 8.376493, 14.743892], [7.683855, 6.249893, 13.591403], [8.736205, 2.603655, 18.325355], [9.261783, 4.729006, 17.181164], [9.26193, 4.728602, 14.743195], [8.736618, 2.596974, 13.596162], [2.942181, 10.809589, 18.327418], [10.313639, 1.079632, 17.184852], [10.311317, 1.076126, 14.747906], [2.947506, 10.805643, 13.594906], [3.995715, 7.163924, 18.323576], [4.521938, 9.293069, 17.183577], [4.520474, 9.293682, 14.745438], [3.997762, 7.165725, 13.593991], [5.049992, 3.513759, 18.319939], [5.578389, 5.645614, 17.179148], [5.57893, 5.648839, 14.740933], [5.04864, 3.517525, 13.598205], [-0.74162, 11.720685, 18.322474], [6.634626, 1.993173, 17.179678], [6.636535, 1.989199, 14.741745], [-0.739768, 11.721638, 13.593319], [0.30765, 8.074276, 18.324598], [0.839706, 10.201715, 17.182571], [0.840994, 10.202429, 14.742068], [0.30705, 8.075397, 13.590215], [1.361755, 4.427286, 18.32126], [1.888845, 6.559709, 17.180089], [1.88875, 6.565268, 14.742059], [1.355416, 4.430206, 13.606069], [2.415256, 0.776852, 18.32206], [2.94021, 2.905079, 17.177526], [2.94024, 2.906717, 14.743515], [2.41506, 0.782906, 13.610208], [-3.376032, 8.985569, 18.324754], [-2.849741, 11.110191, 17.180809], [-2.845586, 11.108283, 14.74351], [-3.373896, 8.988718, 13.592827], [-2.323421, 5.338163, 18.324172], [-1.796866, 7.466125, 17.181089], [-1.796337, 7.467424, 14.741925], [-2.327961, 5.334679, 13.597216], [12.419187, 1.688871, 18.325433], [-0.748366, 3.816619, 17.182181], [-0.750172, 3.818264, 14.747315], [12.416932, 1.684788, 13.615618], [6.629537, 9.896467, 18.325016], [0.306861, 0.167199, 17.182701], [0.304483, 0.165417, 14.749361], [6.634748, 9.896892, 13.605282]]}}, "notes_on_the_results": {"warnings": ["One barrier is too near zero for this method to settle the type of alignment."]}, "run_times": ["r²SCAN+rVV10 relaxation of a free sheet in VASP, on 8×8 k-points (4 atoms): 182 s on 16 vCPUs (Intel Xeon).", "r²SCAN and HSE06 bands of a free sheet in VASP, on 12×12 k-points, 2 runs (4 atoms): 106 to 232 s each on 16 vCPUs (AMD EPYC).", "r²SCAN bands of a free sheet with spin–orbit coupling in VASP, on 24×24 k-points, 2 runs (4 atoms): 219 to 278 s each on 16 vCPUs (AMD EPYC).", "r²SCAN+rVV10 relaxation of a free sheet in VASP, on 9×9 k-points (4 atoms): 320 s on 16 vCPUs (AMD EPYC).", "r²SCAN+rVV10 search for the stack's spacing in VASP, on 2×2 k-points (100 atoms): 5,730 s on 60 vCPUs (AMD EPYC).", "r²SCAN+rVV10 relaxation of the stack in VASP, on 2×2 k-points (100 atoms): 2,592 s on 60 vCPUs (AMD EPYC).", "r²SCAN+rVV10 energy and dipole of the stack in VASP, on 2×2 k-points (100 atoms): 1,322 s on 60 vCPUs (AMD EPYC).", "r²SCAN+rVV10 energy and dipole of the stack's lower sheet in VASP, on 2×2 k-points (48 atoms): 437 s on 60 vCPUs (Intel Xeon).", "r²SCAN+rVV10 energy and dipole of the stack's upper sheet in VASP, on 2×2 k-points (52 atoms): 868 s on 60 vCPUs (AMD EPYC)."]}